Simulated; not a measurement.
{"formula": "C2H14B2N2", "space_group": "P2_1/c", "property": "band gap", "method": {"name": "HSE06, without phonons or spin–orbit coupling, but for the values that name the coupling", "program": "dft", "known_error": "In our tests on crystals of molecules or rare-gas atoms, HSE06's gap was 2 to 4.6 eV narrower than our G₀W₀'s and 3.8 narrower than one measured band gap, though 0.3 above one edge of absorption."}, "notes": ["HSE06's band edges were sought on its k-mesh, at points where the ground state's bands lie at or near their edges, and where its own levels pointed to a narrower gap. So a place that symmetry doesn't fix is usually taken from those bands, and is only rough.", "Coordinates of k are in the reciprocal axes of the conventional cell."], "structure": {"cell": {"a": 8.562, "b": 8.43, "c": 8.78, "beta": 96.07}, "sites": [["C", "4e", 0.1447, 0.1943, 0.3077], ["C", "4e", 0.2778, 0.6171, 0.3859], ["H", "4e", 0.0555, 0.1878, 0.3869], ["H", "4e", 0.0907, 0.1681, 0.1927], ["H", "4e", 0.0938, 0.6073, 0.923], ["H", "4e", 0.1614, 0.6317, 0.7105], ["H", "4e", 0.1704, 0.6015, 0.4411], ["H", "4e", 0.1964, 0.1877, 0.8095], ["H", "4e", 0.2531, 0.594, 0.2635], ["H", "4e", 0.3206, 0.1012, 0.4588], ["H", "4e", 0.3543, 0.0884, 0.281], ["H", "4e", 0.358, 0.7031, 0.0226], ["H", "4e", 0.3669, 0.5339, 0.4345], ["H", "4e", 0.4085, 0.2066, 0.1023], ["H", "4e", 0.453, 0.0618, 0.6362], ["H", "4e", 0.4769, 0.7156, 0.6994], ["B", "4e", 0.2016, 0.6009, 0.8438], ["B", "4e", 0.4978, 0.6961, 0.8377], ["N", "4e", 0.2674, 0.0746, 0.3515], ["N", "4e", 0.3358, 0.7182, 0.9067]], "relaxed_in": "r²SCAN+rVV10", "starting_structure": "a measured one from the Crystallography Open Database"}, "values": {"band_gap_eV": 7.38, "gap_type": "indirect, but nearly direct", "valence_top_at": "near k = (0.15, 0.09, 0.32)", "conduction_bottom_at": "Γ", "least_direct_gap_eV": 7.4, "least_direct_gap_at": "Γ", "band_gap_with_spin_orbit_eV": 7.38}, "ground_state": {"method": "r²SCAN+rVV10", "program": "dft", "energy_above_hull_meV_per_atom": 149, "band_gap_eV": 6.4, "magnetic_order": "none"}, "notes_on_the_results": {"notes": ["At their nearest, the two edges' k-points lie 0.27 Å⁻¹ apart.", "Spin–orbit coupling doesn't change the gap in r²SCAN on this structure, and so is taken not to change HSE06's.", "The remaining notes are on the crystal's structure and ground state.", "Its volume ends 5% smaller than in the measured structure from which it began. The calculation leaves out thermal and zero-point expansion."]}, "run_times": {"this_property": ["HSE06 single point with band energies (80 atoms, 12 k-points, bands at 8 k-points): 41 s on 16 vCPUs (Intel Xeon).", "r²SCAN single point, 2 runs (80 atoms): 8 s (3×3×3 k-mesh) and 13 s (72 k-points) on 16 vCPUs (AMD EPYC).", "r²SCAN single point with band energies, 2 runs (80 atoms, 3×3×3 k-mesh): 8 s (bands at 20 k-points) and 25 s (bands at 69 k-points) on 16 vCPUs.", "r²SCAN+SOC single point with band energies (80 atoms, 3×3×3 k-mesh, with a search for the band edges over many further k-points): 62 s on 16 vCPUs (Intel Xeon).", "Together these used 42 vCPU-minutes.", "Of these, the runs added for a study of the band edges with spin–orbit coupling (methods run: r²SCAN, r²SCAN+SOC) used 31 vCPU-minutes.", "A calculation may also rest on runs that weren't added for it."]}}